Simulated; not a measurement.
{"formula": "Au3TaSe4", "space_group": "P-43m", "property": "refractive index and optical absorption", "method": {"name": "r²SCAN+rVV10 by independent particles, moved to HSE06's gap, without excitons, local fields, phonons or spin–orbit coupling", "program": "dft", "known_error": "In our tests on 54 crystals with direct gaps over 1.2 eV, it missed the refractive index measured below the gap by 3% on average, while Abbe numbers were about a quarter too high, and absorption near the edge was often only half the measured."}, "notes": ["The onsets share the error of HSE06's gap. In our tests on 150 semiconductors to which it gave 1 to 4 eV, HSE06 missed the measured gap by 0.3 eV on average, and was up to about 1 eV too narrow in ionic ones."], "caution": "Some of these results are doubtful; see the notes after them.", "structure": {"cell": {"a": 6.012}, "sites": [["Au", "3c", 0, 0.5, 0.5], ["Ta", "1b", 0.5, 0.5, 0.5], ["Se", "4e", 0.259, 0.259, 0.259]], "relaxed_in": "r²SCAN+rVV10", "starting_structure": "a guess, made by putting other elements into another crystal's structure, and relaxing or resizing it with learned potentials"}, "values": {"refractive_index_at_long_wavelengths": 2.82, "electronic_permittivity": 7.93, "refractive_index_at_589_nm": 3.21, "abbe_number": null, "onset_of_direct_absorption_at_1_per_μm_eV": 1.78, "onset_above_band_gap_eV": 0.49, "onset_of_direct_absorption_at_10_per_μm_eV": 2.68, "direct_absorption_at_589_nm_per_μm": 4.8, "efficiency_of_an_ideal_solar_cell_0.5_μm_thick_by_direct_absorption_percent": 17.9}, "ground_state": {"method": "r²SCAN+rVV10", "program": "dft", "energy_above_hull_meV_per_atom": 112, "magnetic_order": "none"}, "notes_on_the_results": {"notes": ["Every transition is moved up by 0.71 eV, which makes the least direct gap 1.77 eV, as in HSE06. The band gap in HSE06 is 1.29 eV, and without phonons nothing is absorbed between the two.", "The transition across r²SCAN+rVV10's least direct gap, at Γ, is allowed: its Kane energy 2|p|²/m is 4.40 eV, as a mean over polarisations. That is summed over the 3 transitions within about 0.03 eV of the lowest.", "Up to 9 eV, the mean ε₂, smoothed by 0.1 eV, has peaks of 13 at 3.5 eV, 7.9 at 5.2 eV, 6.8 at 6.3 eV and 7.2 at 8.2 eV.", "Light of 589 nm lies above the direct gap, so the index there is the real part of a complex one, which we haven't tested and which can change fast with the wavelength. The index rises by 0.1784 from 656 to 486 nm, for an Abbe number of 12.4, which doesn't count, since the crystal absorbs at or near those wavelengths.", "Sunlight (AM1.5G) offers 36.0 mA/cm² above the band gap of 1.29 eV, of which a film 500 nm thick on a mirror, with no reflection at its front, absorbs 19.8 by direct transitions. With only the radiative loss of a perfect absorber with that gap, a film's efficiency would be 17.9%. With so indirect a gap a real film also absorbs with a phonon's help, as silicon does, and could be far more efficient.", "Spin–orbit coupling, which is left out, narrows the least direct gap by 0.24 eV, and may move the onsets by as much. The absorption at 589 nm could then be much stronger.", "The remaining notes are on the crystal's structure and ground state.", "At its size, the gap in r²SCAN+rVV10 is typically 20 to 40% too narrow, by our tests, and can be under half the real one."]}, "run_times": {"this_property": ["HSE06 single point with band energies (8 atoms, 5×5×5 k-mesh, bands at 3 k-points): 32 s on 16 vCPUs (AMD EPYC).", "r²SCAN+rVV10 single point with independent-particle optics (8 atoms, 128 k-points, 112 bands, k·p interpolation between the k-points): 37 s on 4 vCPUs (AMD EPYC).", "r²SCAN+rVV10 single point with independent-particle optics (8 atoms, 128 k-points, 1 k-point for the optics, 18 empty bands): 20 s on 4 vCPUs (AMD EPYC).", "Together these used 12 vCPU-minutes."]}}